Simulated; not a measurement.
{"formula": "Sc2CuSn6", "space_group": "Cmmm", "property": "electric field gradients and quadrupole couplings", "method": {"name": "r²SCAN", "program": "dft", "known_error": "In our tests on 74 crystals, 83 quadrupole couplings of various elements lay typically 10% from the measured ones, and within 25% four times in five, though small ones can be far off."}, "notes": ["The gradients are for atoms at rest. Vzz is the tensor's principal value of largest size. A coupling is the size of eQVzz/h, for the isotope's tabulated quadrupole moment Q (Stone, IAEA, INDC(NDS)-0833, 2021). A site's number counts its element's sites in the structure's order.", "Spin–orbit coupling is left out, which can move the gradients at and beside Sn. In our tests it moved some heavy elements' by next to nothing, and Bi's in Bi₂Se₃ by over half.", "The remaining notes are on the crystal's structure and ground state.", "r²SCAN puts grey tin, the reference for Sn, about 0.1 eV per atom too far below white tin, the metal (against the real difference in Mehl et al., arXiv:2010.07168). So a metal's formation energy can be about 0.1 eV too high for each Sn atom, as our fit to measured intermetallics also finds, with a wide scatter. That changes its energy above the hull only where elemental Sn is a competing phase."], "caution": "Some of these results are doubtful; see the notes after them.", "values": {"sites": {"Sc": {"Vzz_1e21_V_per_m2": -0.5, "asymmetry": 0.51, "isotope": "45Sc", "quadrupole_coupling_size_MHz": 2.66, "highest_NQR_line_MHz": 0.555}, "Cu": {"Vzz_1e21_V_per_m2": 0.53, "asymmetry": 0.6, "Vzz_axis": "along b", "isotope": "63Cu", "quadrupole_coupling_size_MHz": 2.84, "highest_NQR_line_MHz": 1.5}, "Sn1": {"Vzz_1e21_V_per_m2": 3.83, "asymmetry": 0.36}, "Sn2": {"Vzz_1e21_V_per_m2": 3.3, "asymmetry": 0.75}, "Sn3": {"Vzz_1e21_V_per_m2": 14.6, "asymmetry": 0.86}}}, "structure": {"cell": {"a": 4.344, "b": 21.817, "c": 4.362}, "sites": [["Sc", "4i", 0, 0.1789, 0], ["Cu", "2c", 0.5, 0, 0.5], ["Sn", "4i", 0, 0.4253, 0], ["Sn", "4j", 0, 0.0752, 0.5], ["Sn", "4j", 0, 0.2954, 0.5]], "relaxed_in": "r²SCAN", "starting_structure": "a calculated one, made by putting other elements into a structure from the Materials Project or the Crystallography Open Database and relaxing it with the learned potential PET-OMat"}, "ground_state": {"method": "r²SCAN", "program": "dft", "energy_above_hull_meV_per_atom": 76, "magnetic_order": "none"}, "notes_on_the_results": {"notes": ["At Cu, a coarser mesh of k-points changes the gradient by 7%.", "By Löwdin's projections, Cu's d orbitals hold 9.71 electrons, and dxy + dx²−y² − (dxz + dyz)/2 − dz² is +0.02, with z along the axis of Vzz. These counts move charge from anions to cations, so they compare only between sites with like neighbours, and to about 0.03 electron. A positive imbalance makes Vzz more positive, but uneven p orbitals, which aren't counted, often outweigh it.", "At Sc, Sn1, Sn2 and Sn3, a coarser mesh of k-points may change the gradient by up to a quarter, or by 0.04 × 10²¹ V/m² where it is small.", "Where the asymmetry is near 1, Vzz's sign and axis say little."]}, "run_times": {"this_property": ["r²SCAN single point with electric field gradients, 2 runs (9 atoms): 17 s (900 k-points) and 27 s (1,980 k-points) on 16 vCPUs (AMD EPYC).", "r²SCAN single point (9 atoms, 480 k-points): 29 s on 4 vCPUs (AMD EPYC).", "Together these used 14 vCPU-minutes."]}}